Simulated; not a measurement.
{"film": "amorphous In–Ga oxide (In:Ga = 1:2)", "defect": "one added H", "method": "Plane-wave PAW DFT in VASP 6.6.1, with the potentials In_d, Ga_d_GW, Zn, O and H, at 450 eV, in a periodic amorphous cell of about 72 metal atoms, made self-consistent at the one k-point (¼, ¼, ¼). Each run begins with a rough one in PBEsol, which in a charged cell gives a BRMIX warning, as it starts from neutral atoms. Every run is a single point at a structure that r²SCAN relaxed in our DFT code, in a cell that a learned potential had quenched. A defect's structure is a minimum from a search about one site. It needn't be the lowest there, nor its charge the stable one. The cell has one defect for about 100 O, and a uniform background cancels any charge. Its O are matched to the perfect film's by the least movement, which also names any vacant site, and a distance from the defect is from the nearest of that site and its H. r²SCAN and LAK are meta-GGAs, and HSE06 is a screened hybrid. A quadrupole coupling, as NMR sees it, is C_Q = eQV_zz/h, where V_zz is the largest principal value in size of the electric field gradient at the nucleus, with the atoms at rest and no spin. η is that tensor's asymmetry, from 0 to 1, and near 1 the sign of C_Q means little. Q is 2.85783 for ²H, −25.58 for ¹⁷O, 772 for ¹¹⁵In, 107 for ⁷¹Ga and 122 for ⁶⁷Zn, in mb (Pyykkö, Mol. Phys. 116, 1328, 2018), the last good to 8%. The cores are frozen, so their polarisation is left out. The atoms described are any H, any hydroxyl's O, the nearest metal to any H on metal and, where electrons are trapped, the nearby metal or pair of metals whose spheres gain most s electrons in r²SCAN. Beside an H, those must also match the metals that hold the electrons in our DFT code. If that leaves no O or no metal, the most changed one is added, which is that within 4 Å whose 1s level the defect moves most, up or down. In, Ga and Zn count as bonded to O within 2.65, 2.35 and 2.5 Å, and to H within 2.45, 2.2 and 2.25, and H to O within 1.3.", "film's_making": "The film is modelled by 8 cubic, periodic and stoichiometric cells of 180 atoms, with no surface and no hydrogen of their own. A learned potential cooled each from a melt, at 10 K/ps from 1,900 to 700 K, at no pressure. r²SCAN relaxed the cells to zero pressure, though a cube keeps a shear stress of about 1 GPa, and aged them: it put a vacancy (neutral, and +2) or a proton at each O, or a hydride beside each metal atom, relaxed, undid that and relaxed again, and kept any form that was over 0.04 eV lower with no O–O or metal–metal bond. A wider search can still find lower ones. A sputtered or ALD film isn't made so, and its structure may differ.", "known_errors": "Against PySCF's r²SCAN with all electrons in 11 small molecules, the gradients at In, Ga and Zn were on average 10 to 12% too small with the usual potentials, and 2 to 4% with semicore ones, which free the next s and p shells. With either they were about 4% too small at O, and 3% too large at H. In four cells of amorphous InGaZnO₄, semicore potentials raised In's by 10%, Ga's by 9% and Zn's by 4%. No value here is corrected for that. In five defects' cells with the usual potentials, a cutoff of 600 eV or four k-points moved an element's in r²SCAN by under 1% on average. No larger cell was tried, and no second code has repeated a film.", "lab_check": "Against seven measured couplings of Zn, Ga and O in crystalline oxides and hydroxides, r²SCAN's median miss was 20%, which misses our bar of 15%, LAK's 20% and HSE06's 18%. r²SCAN's were 20 to 26% too small at three Ga, 43% at the one Zn, and up to 17% too large at three O. With semicore potentials, which we tried afterwards, its median miss was 18%. We found none at In or H, or in a film.", "series": "Quadrupole couplings: added H atoms in amorphous In–Ga oxide (In:Ga = 1:2)", "cell": {"name": "cell 8, site 72", "atoms_with_no_defect": "In24 Ga48 O108", "side_Å": 13.18, "film's_density_g/cm³": 5.82}, "charge": "+1", "hydrogen_is": "a hydroxyl", "atoms_within_4_Å_of_the_defect_or_described_below,_by_their_numbers_in_this_cell,_xyz_in_Å": "H 180: 0.00 0.00 0.00; O 132: 0.62 -0.79 0.02; O 164: -1.44 0.81 -0.03; Ga 40: -2.01 -0.67 -0.98; Ga 32: 1.54 -1.02 -1.63; Ga 68: -0.23 -2.26 1.19; O 168: -0.57 -0.71 -2.39; In 22: -1.35 0.99 2.23; O 154: 0.99 0.59 2.54; O 170: -1.87 -2.20 0.05; In 23: 2.50 -0.59 1.36; O 99: -1.21 -1.16 2.38; Ga 69: -0.99 2.77 -0.43; O 160: -0.30 2.69 1.34; O 176: 1.65 0.55 -2.56; O 124: 2.83 1.42 0.85; O 72: -0.18 2.55 -2.12; Ga 42: -0.17 1.02 -3.16; Ga 60: 1.52 2.41 1.73; O 145: 1.52 -2.34 1.94; O 135: 3.19 -1.22 -0.66; O 153: 0.30 -3.78 0.21", "nuclei": [{"nucleus": "²H of atom 180", "is": "a hydroxyl's H", "neighbours_(and_how_many_O_each_metal_has)": "nearest O at 1.003 and 1.65 Å; its O has Ga at 1.91 Å (5 O), Ga at 2.07 Å (5 O), In at 2.31 Å (6 O)", "C_Q_MHz": {"r²SCAN": 0.181, "LAK": 0.178, "HSE06": 0.182}, "η": {"r²SCAN": 0.02, "LAK": 0.02, "HSE06": 0.02}}, {"nucleus": "¹⁷O of atom 132", "is": "a hydroxyl's O", "neighbours_(and_how_many_O_each_metal_has)": "Ga at 1.91 Å (5 O), Ga at 2.07 Å (5 O), In at 2.31 Å (6 O); H at 1.003 Å", "from_the_defect_Å": 1.0, "in_the_perfect_film": "Ga at 1.83 Å (5 O), Ga at 1.90 Å (5 O), In at 2.23 Å (6 O)", "moved_from_there_Å": 0.03, "in_the_perfect_film_in_r²SCAN": {"C_Q_MHz": -3.64, "η": 0.78}, "C_Q_MHz": {"r²SCAN": -4.54, "LAK": -4.82, "HSE06": -4.53}, "η": {"r²SCAN": 0.95, "LAK": 0.87, "HSE06": 0.96}}, {"nucleus": "⁷¹Ga of atom 68", "is": "the most changed metal within 4 Å", "neighbours": "O at 1.89, 1.89, 1.91, 2.00 and 2.07 Å; nearest metal Ga at 3.08 Å", "from_the_defect_Å": 2.56, "in_the_perfect_film": "O at 1.90, 1.90, 1.92, 1.93 and 1.97 Å; nearest metal In at 3.04 Å", "moved_from_there_Å": 0.17, "in_the_perfect_film_in_r²SCAN": {"C_Q_MHz": 14.8, "η": 0.46}, "C_Q_MHz": {"r²SCAN": 34.1, "LAK": 34.7, "HSE06": 35.0}, "η": {"r²SCAN": 0.34, "LAK": 0.34, "HSE06": 0.35}}], "other_atoms_within_4_Å": {"columns": "the atom (and its neighbours), its distance from the defect in Å, C_Q in MHz in the perfect film in r²SCAN, the same here in r²SCAN, LAK and HSE06, and η here in r²SCAN", "rows": ["O 164 (InGa2) 1.65 4.51 3.44 3.21 3.63 0.93", "Ga 40 (4 O) 2.34 22.1 26.5 26.7 27.8 0.83", "Ga 32 (5 O) 2.47 19.1 -15.5 -15.7 -16.3 0.70", "O 168 (Ga4) 2.56 2.71 2.46 2.34 2.54 0.59", "In 22 (6 O) 2.79 -169 -126 -125 -132 0.59", "O 154 (In2Ga2) 2.79 -2.99 -3.10 -3.02 -3.14 0.82", "O 170 (Ga3) 2.89 5.63 5.77 5.46 5.92 0.50", "In 23 (6 O) 2.91 167 192 191 200 0.83", "O 99 (InGa2) 2.91 5.84 5.97 5.58 6.22 0.27", "Ga 69 (5 O) 2.98 12.4 14.7 14.8 15.2 0.27", "O 160 (InGa2) 3.02 3.65 3.79 3.60 3.94 0.34", "O 176 (Ga3) 3.09 5.39 5.37 4.99 5.60 0.43", "O 124 (InGa2) 3.28 5.01 4.91 4.42 5.22 0.41", "O 72 (InGa2) 3.32 5.95 5.94 5.55 6.17 0.37", "Ga 42 (5 O) 3.33 -12.4 -12.8 -12.9 -13.2 0.42", "Ga 60 (5 O) 3.33 -10.0 -9.2 -9.3 -9.7 0.36", "O 145 (In2Ga2) 3.40 1.29 1.59 1.48 1.71 0.29", "O 135 (InGa3) 3.48 -2.05 -2.06 -1.98 -2.18 0.63", "O 153 (InGa2) 3.79 4.71 4.79 4.37 5.05 0.35"]}, "run_times": ["r²SCAN ground state, with core levels and field gradients, in VASP, 2 runs (180 to 181 atoms): 593 to 852 s each on 16 vCPUs (AMD EPYC, Intel Xeon).", "LAK ground state, with core levels and field gradients, in VASP (181 atoms): 802 s on 16 vCPUs (Intel Xeon).", "HSE06 ground state, with core levels and field gradients, in VASP (181 atoms): 2,780 s on 16 vCPUs (Intel Xeon)."]}